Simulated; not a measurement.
{"formula": "Zr2Ru12P7", "space_group": "P-6", "property": "relaxed structure and formation energy", "method": {"name": "r²SCAN", "program": "dft", "known_error": "On compounds other than oxides and halides in our tests, it missed measured formation enthalpies by 0.06 eV per atom and volumes by 1.6% on average. Its competing phases and elements may have used any of our builds. Put on one zero, their energies agreed within 0.13 meV per atom in nine of ten, but about one magnetic run in fifty ended in another state."}, "notes": ["A learned potential took the relaxation's first steps, and DFT finished it. No distortion of lower symmetry was looked for, except any that an order of spins or orbitals brings, so the crystal may be unstable against one.", "The hull is built from a list of measured and predicted phases of these elements, in the same method. Most of those were relaxed by a learned potential and then loosely by DFT, which in a few left the potential's cell as it was.", "In our tests the cohesive energies of 22 transition metals missed by 0.4 eV per atom on average, and a compound carries its elements' errors in proportion.", "The states at the Fermi level are averaged over about 0.1 eV.", "A label such as Zr1 counts that element's sites, in the structure's order.", "The formation energy is relative to ω-Zr (lower in r²SCAN than its usual form), hcp Ru and black P (measured enthalpies usually start from red P or else from white P, which lies higher).", "Our list of phases has no other structure of this formula, so none was compared."], "values": {"formation_energy_eV_per_atom": -0.795, "energy_above_hull_meV_per_atom": 0, "cohesive_energy_eV_per_atom": 6.06, "band_gap_eV": 0.0, "states_at_fermi_level_per_eV_per_atom": 0.13, "unenhanced_sommerfeld_coefficient_mJ_per_K2_per_mol_of_atoms": 0.31, "density_g_per_cm3": 9.22, "volume_Å3_per_atom": 13.82, "magnetic_order": "none", "dimensions_of_bonding": 3, "is_polar": false, "nearest_neighbours_Å": {"Ru–P": 2.22, "Zr–P": 2.9}, "neighbours": {"Zr1": "6 P at 2.97 Å and 12 Ru (6 at 3.05, 3 at 3.17 and 3 at 3.40 Å) [ZrP₆ trigonal prism]", "Zr2": "6 P at 2.90 Å and 9 Ru (6 at 3.02 and 3 at 3.22 Å) [ZrP₆ trigonal prism]", "Ru1": "4 P (1 at 2.23, 1 at 2.25 and 2 at 2.53 Å, the nearest two 112° apart), 5 Ru (1 at 2.67, 2 at 2.78 and 2 at 2.87 Å) and 3 Zr (2 at 3.02 and 1 at 3.40 Å) [RuP₄ tetrahedron, uneven bonds, angles 100 to 115°]", "Ru2": "4 P (1 at 2.22, 1 at 2.29 and 2 at 2.42 Å), 7 Ru at 2.67 to 2.81 Å and 1 Zr at 3.17 Å [RuP₄ tetrahedron, angles 103 to 113°]", "Ru3": "4 P (1 at 2.27, 1 at 2.34 and 2 at 2.44 Å), 5 Ru (2 at 2.72, 2 at 2.78 and 1 at 2.88 Å) and 3 Zr (2 at 3.05 and 1 at 3.22 Å) [RuP₄ tetrahedron, angles 105 to 115°]", "Ru4": "5 P (1 at 2.34, 2 at 2.60 and 2 at 2.78 Å) and 9 Ru at 2.79 to 3.00 Å", "P1": "9 Ru (3 at 2.22 and 6 at 2.60 Å)", "P2": "7 Ru (5 at 2.23 to 2.44 and 2 at 2.78 Å) and 2 Zr at 2.90 Å", "P3": "7 Ru at 2.27 to 2.53 Å and 2 Zr at 2.97 Å"}, "shortest_distances_of_other_pairs_Å": {"Zr–Zr": 3.88}, "lowest_mixture_of_other_formulas": [{"formula": "Ru3P2", "space_group": "P-3m1", "share_of_atoms": 0.595, "formation_energy_eV_per_atom": -0.557, "structure_is_from": "Alexandria"}, {"formula": "ZrRuP", "space_group": "Pnma", "share_of_atoms": 0.286, "formation_energy_eV_per_atom": -1.219, "structure_is_from": "the Materials Project"}, {"formula": "Ru", "share_of_atoms": 0.119}], "energy_above_that_mixture_meV_per_atom": -116}, "structure": {"cell": {"a": 9.298, "c": 3.877}, "sites": [["Zr", "1a", 0, 0, 0], ["Zr", "1d", "1/3", "2/3", 0.5], ["Ru", "3j", 0.0987, 0.4045, 0], ["Ru", "3j", 0.3924, 0.2219, 0], ["Ru", "3k", 0.0575, 0.7801, 0.5], ["Ru", "3k", 0.5411, 0.1192, 0.5], ["P", "1e", "2/3", "1/3", 0], ["P", "3j", 0.0899, 0.64, 0], ["P", "3k", 0.2625, 0.0497, 0.5]], "relaxed_in": "r²SCAN", "before_relaxation": {"source": "a calculated one from the Alexandria database", "space_group": "P-6", "cell": {"a": 9.364, "c": 3.902}, "sites": [["Zr", "1a", 0, 0, 0], ["Zr", "1d", "1/3", "2/3", 0.5], ["Ru", "3j", 0.0988, 0.4043, 0], ["Ru", "3j", 0.3923, 0.222, 0], ["Ru", "3k", 0.0576, 0.7806, 0.5], ["Ru", "3k", 0.541, 0.1183, 0.5], ["P", "1e", "2/3", "1/3", 0], ["P", "3j", 0.0899, 0.6399, 0], ["P", "3k", 0.2627, 0.05, 0.5]]}}, "notes_on_the_results": {"notes": ["Through its 6 P, each Zr shares faces with 2 Zr, edges with 12 Ru, and corners with 18 Ru. Through their 4 P, Ru1 and Ru3 each share edges with 3 Zr and 5 Ru, and corners with 2 Zr and 14 Ru (Ru–P–Ru 100 to 144°). Through its 4 P, Ru2 shares edges with 1 Zr and 7 Ru, and corners with 4 Zr and 12 Ru (Ru–P–Ru 107 to 144°). Through its 5 P, Ru4 shares edges with 1 Zr and 11 Ru, and corners with 4 Zr and 12 Ru (Ru–P–Ru 115 to 141°).", "The relaxed crystal is itself among the listed phases, one built by analogy with a form of Zr₂Fe₁₂P₇.", "No lower state came from starting with parallel or opposed spins."]}, "run_times": {"relaxation_and_ground_state": ["The learned potential PET-MAD, first guess at the structure, which DFT may not use (21 atoms): 12 s on 4 vCPUs (Intel Xeon).", "r²SCAN single point, 3 runs (21 atoms): from 24 s (160 k-points, light settings) to 46 s (54 k-points, spin-polarised) on 4 vCPUs, summing to 99 s.", "r²SCAN single point, 9 runs: from 11 s (21 atoms, 351 k-points) to 78 s (42 atoms, 72 k-points, spin-polarised, light settings) on 16 vCPUs (AMD EPYC), summing to 5.0 min.", "r²SCAN relaxation (21 atoms, 160 k-points, 7 steps): 22 s on 16 vCPUs (AMD EPYC).", "r²SCAN single point with band energies (21 atoms, 250 k-points, bands at 113 k-points): 32 s on 16 vCPUs (AMD EPYC).", "Together these used 1.7 vCPU-hours."]}}